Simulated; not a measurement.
{"formula": "MnAl12", "space_group": "Im-3", "property": "core-level binding energy in X-ray photoemission", "of": {"line": "Mn 2p3/2"}, "method": {"name": "HSE06 without the valence electrons' spin–orbit coupling, with a core electron lifted to the Fermi level on one atom in a supercell of 52 atoms, and the valence electrons relaxed (ΔSCF)", "program": "dft", "known_error": "In our tests without moments, this calculation in HSE06 put 15 measured lines of elements past Ti too low by 0.4 to 2.8 eV, so only differences between one element's crystals should be set against measurements."}, "notes": ["Whether the hole leaves its atom in the same spin state wasn't checked.", "The energies are the calculation's own, with no measured line to set their scale. In the supercell, the DFT code's search for a lower state of the electrons was off. Satellites, vibrations and surfaces are left out.", "The remaining notes are on the crystal's structure and ground state.", "r²SCAN can give a metal moments that are too large, or that the real one lacks, and can choose the wrong order."], "caution": "Some of these results are doubtful; see the notes after them.", "values": {"binding_energy_from_the_fermi_level_eV": null, "counted_from": "the Fermi level"}, "structure": {"cell": {"a": 7.457}, "sites": [["Mn", "2a", 0, 0, 0], ["Al", "24g", 0, 0.1868, 0.3042]], "relaxed_in": "r²SCAN", "starting_structure": "a calculated one from the Materials Project"}, "ground_state": {"method": "r²SCAN", "program": "dft", "energy_above_hull_meV_per_atom": 3, "magnetic_order": "antiferromagnetic"}, "notes_on_the_results": {"notes": ["Without any hole, the electrons ended with other moments in HSE06, and so not in the crystal's own state. These numbers are that other state's, and aren't counted as this crystal's values.", "These are the figures that aren't counted. Mn 637.49 eV. The same calculation in plain r²SCAN gives 641.32 eV. Part of that difference is the core's own, and alike in all of the element's crystals.", "The spins were started in the crystal's antiferromagnetic order. The calculated moment on Mn, if it is real, would split the line into a multiplet. The hole's spin is lined up with it in the cheaper way, and only that one energy is given.", "The energies include +0.05 eV, by which a finer search of the k-points moves their zero in the ground state's own functional."]}, "run_times": {"this_property": ["HSE06 single point (26 atoms, 54 k-points, spin-polarised): 8.7 min on 16 vCPUs (AMD EPYC).", "HSE06 ΔSCF core-level binding energy from a ground state and a core-hole run (52 atoms, 3×3×3 k-mesh, spin-polarised): 37 min on 16 vCPUs (AMD EPYC).", "r²SCAN single point (26 atoms, 54 k-points, spin-polarised): 12 s on 4 vCPUs (AMD EPYC).", "r²SCAN ΔSCF core-level binding energy from a ground state and a core-hole run (52 atoms, 3×3×3 k-mesh, spin-polarised): 34 s on 16 vCPUs (AMD EPYC).", "Together these used 12 vCPU-hours."]}}